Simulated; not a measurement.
{"formula": "Ba2PtIn3", "space_group": "Cm", "property": "relaxed structure and formation energy", "method": {"name": "r²SCAN", "program": "our DFT code", "known_error": "On alloys and other crystals with few anions or none in our tests, it missed measured formation enthalpies by 0.05 eV per atom and volumes by 1.5% on average. Its competing phases and elements may have used any of our builds. Put on one zero, their energies agreed within 0.13 meV per atom in nine of ten, but about one magnetic run in fifty ended in another state."}, "notes": ["A learned potential took the relaxation's first steps, and DFT finished it. No distortion of lower symmetry was looked for, except any that an order of spins or orbitals brings, so the crystal may be unstable against one.", "The values with spin–orbit coupling rest on a further run, with no atom moved. All the others leave it out. In our tests on six compounds, our DFT code and VASP differed by 0.01 eV per atom on average in the coupling's effect on the formation energy.", "The hull is built from a list of measured and predicted phases of these elements, in the same method. Most of those were relaxed by a learned potential and then loosely by DFT, which in a few left the potential's cell as it was.", "In our tests the cohesive energies of 22 transition metals missed by 0.4 eV per atom on average, and a compound carries its elements' errors in proportion.", "The states at the Fermi level are averaged over about 0.1 eV.", "A label such as Ba1 counts that element's sites, in the structure's order.", "The formation energy is relative to bcc Ba, fcc Pt and tetragonal In.", "Our list of phases has no other structure of this formula, so none was compared."], "structure": {"cell": {"a": 12.272, "b": 4.788, "c": 8.143, "beta": 129.67}, "sites": [["Ba", "2a", 0, 0, 0], ["Ba", "2a", 0.1339, 0, 0.6029], ["Pt", "2a", 0.4187, 0, 0.5982], ["In", "2a", 0.3734, 0, 0.2147], ["In", "2a", 0.6967, 0, 0.9818], ["In", "2a", 0.7731, 0, 0.4144]], "relaxed_in": "r²SCAN", "before_relaxation": {"source": "a calculated one from the Alexandria database", "space_group": "Cm", "cell": {"a": 12.059, "b": 4.909, "c": 8.227, "beta": 130.16}, "sites": [["Ba", "2a", 0, 0, 0], ["Ba", "2a", 0.1327, 0, 0.6077], ["Pt", "2a", 0.4113, 0, 0.5893], ["In", "2a", 0.3802, 0, 0.2173], ["In", "2a", 0.6949, 0, 0.9829], ["In", "2a", 0.7635, 0, 0.4113]]}}, "values": {"formation_energy_eV_per_atom": -0.693, "energy_above_hull_meV_per_atom": 48, "cohesive_energy_eV_per_atom": 3.52, "band_gap_eV": 0.0, "states_at_fermi_level_per_eV_per_atom": 0.31, "unenhanced_sommerfeld_coefficient_mJ_per_K2_per_mol_of_atoms": 0.73, "density_g_per_cm3": 7.34, "volume_Å3_per_atom": 30.69, "magnetic_order": "none", "formation_energy_with_spin_orbit_eV_per_atom": -0.682, "band_gap_with_spin_orbit_eV": 0.0, "states_at_fermi_level_with_spin_orbit_per_eV_per_atom": 0.32, "dimensions_of_bonding": 3, "is_polar": true, "nearest_neighbours_Å": {"Pt–In": 2.78, "Ba–In": 3.47, "Ba–Pt": 3.52}, "neighbours": {"Ba1": "9 In at 3.47 to 3.83 Å, 2 Pt at 3.64 Å and 3 Ba (1 at 4.06 and 2 at 4.22 Å)", "Ba2": "3 Pt (1 at 3.52 and 2 at 3.55 Å), 8 In at 3.58 to 3.84 Å and 3 Ba (1 at 4.06 and 2 at 4.22 Å)", "Pt": "4 In (2 at 2.78, 1 at 2.79 and 1 at 2.80 Å) and 5 Ba (1 at 3.52, 2 at 3.55 and 2 at 3.64 Å)", "In1": "1 Pt at 2.80 Å, 4 In (2 at 2.96 and 2 at 3.53 Å) and 6 Ba at 3.61 to 3.84 Å", "In2": "1 Pt at 2.79 Å, 3 In (2 at 2.96 and 1 at 3.01 Å) and 5 Ba (2 at 3.47, 2 at 3.58 and 1 at 3.63 Å)", "In3": "2 Pt at 2.78 Å, 3 In (1 at 3.01 and 2 at 3.53 Å) and 6 Ba at 3.64 to 3.79 Å"}, "lowest_mixture_of_other_formulas": [{"formula": "BaIn2", "space_group": "Imma", "share_of_atoms": 0.5, "formation_energy_eV_per_atom": -0.655, "structure_is_from": "the Materials Project"}, {"formula": "BaPtIn", "space_group": "P2_13", "share_of_atoms": 0.5, "formation_energy_eV_per_atom": -0.826, "structure_is_from": "Alexandria"}], "energy_above_that_mixture_meV_per_atom": 48}, "notes_on_the_results": {"notes": ["The relaxed crystal is itself among the listed phases, one from Alexandria.", "No moments survive from a start with parallel spins."]}, "run_times": {"relaxation_and_ground_state": ["The learned potential PET-MAD, first guess at the structure, which DFT may not use (6 atoms): 15 s on 4 vCPUs (AMD EPYC).", "Our DFT code, r²SCAN single point, 4 runs (6 atoms): from 14 s (180 k-points, light settings) to 37 s (480 k-points) on 4 vCPUs (AMD EPYC), summing to 85 s.", "Our DFT code, r²SCAN relaxation, 2 runs (6 atoms, 240 k-points): 12 s (4 steps) and 20 s (8 steps) on 16 vCPUs (AMD EPYC).", "Our DFT code, r²SCAN single point with band energies (6 atoms, 240 k-points, bands at 347 k-points): 17 s on 16 vCPUs (AMD EPYC).", "Our DFT code, r²SCAN single point with density of states (6 atoms, 108 k-points, 864-point k-mesh for the density of states): 6 s on 16 vCPUs (AMD EPYC).", "Our DFT code, r²SCAN+SOC single point with density of states (6 atoms, 108 k-points, 864-point k-mesh for the density of states): 44 s on 16 vCPUs (AMD EPYC).", "Together these used 33 vCPU-minutes."]}}